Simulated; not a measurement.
{"material": "amorphous SiO₂/largely crystalline HfO₂ with an oxide layer of 75% Sc and 25% P", "family": "dipole layers between amorphous silica and largely crystalline hafnia", "design": {"dopant": "P", "codopant": "Sc", "share": 75}, "added_cations_1e14_per_cm2": {"P": 1.81, "Sc": 5.44}, "method": "Learned potentials made this structure. NEP89 quenched the two films, and PET-MAD relaxed them, and then, with every mass set to 25 u, melted the middle of the stack at 5000 K, held it at 3200 K for 4.5 ps, cooled it to 1400 K in 9 ps and then to 100 K, and relaxed it. r²SCAN at 500 eV (PAW, Γ point, dipole correction) then relaxed it for up to 12 steps, towards 0.12 eV/Å. Atoms tagged 0 stayed where the potentials put them, and those tagged 2 moved as one body. The undoped stacks' and crystalline oxides' values were calculated beforehand in the DFT code, with the same PAW files. A threshold shift is the vacuum step of a blank, which is the same stack with a layer of HfO₂, less this stack's. In trials with P alone, no chain of bonds joined the silica to the hafnia in 3 of 16 cells. The shift of such a cell is that of two separate faces with the oxide between them, and not of a bonded gate stack.", "check_against_measurements": "This method missed its check: for six elements, differences between mean shifts were 0.32 V off, where 0.25 was allowed and predicting no change gives 0.44. That supports a large change's direction, and not its size. The other quantities are unchecked. No measured shift was compared for P. Measured with Sc alone, in other stacks: −0.05 V for a whole film of its oxide, with fixed charge taken out (Adachi et al., ECS Transactions 11(4), 157, 2007).", "limits": "There is no silicon channel, gate metal or fixed charge, and the layer was put at the interface by hand. The potentials have no explicit long-range electrostatics. PET-MAD's energies favour large dipoles more than r²SCAN's do, so it probably exaggerates differences between layers. The slab's free faces can set its gap. The melt's height is fixed by an assumed volume for each oxide, which the added thickness mostly repeats.", "note": "This is one small glass. Its step scatters from glass to glass by 0.6 to 1.2 V, depending on the layer, so only the mean of many is a prediction. A state's shares are as the DFT code divides it among the atoms, and another division would give other shares.", "zero_of_the_shifts": "The blank only adds HfO₂ to HfO₂, which should shift nothing, yet its vacuum step lies 0.26 ± 0.05 V from that of the stack with no layer, for an unknown cause. So the zero of these shifts is unsure by about that much, and those from the blank were mostly more negative than the measured ones. This layer's mean shift is negative from the blank and positive from the stack with no layer, so the calculation doesn't show which way it moves a threshold.", "threshold_shift_of_all_cells_V": {"mean": -0.219, "standard_error": 0.077, "cells": 128, "mean_from_the_stack_with_no_layer": 0.046}, "r2SCAN": {"vacuum_step_hafnia_less_silica_eV": -1.185, "slab_gap_eV": 4.327, "highest_filled_state_shares": {"Si": 0.0, "O": 0.95, "Hf": 0.04, "Sc": 0.0, "P": 0.0}, "lowest_empty_state_shares": {"Si": 0.0, "O": 0.36, "Hf": 0.54, "Sc": 0.1, "P": 0.0}, "threshold_shift_V": 0.564, "largest_force_left_eV_per_angstrom": 0.115, "dopants": {"P": {"effective_coordination_number": 3.98, "oxygen_bond_angstrom": 1.531, "share_of_its_oxygens_on_Si": 0.12, "share_of_its_oxygens_on_Hf": 0.5}, "Sc": {"effective_coordination_number": 4.59, "oxygen_bond_angstrom": 2.033, "share_of_its_oxygens_on_Si": 0.26, "share_of_its_oxygens_on_Hf": 0.61}}, "Si_O_Si_bridges": 43, "oxygens_on_one_Si": 10, "O_O_bonds": 0}, "structure_from_the_learned_potentials": {"cell_angstrom": [10.5, 10.5, 29.0], "elements": "Si O O Si Si O O O O Si O O O Si O Si O Si O O O O Si O Si Si Si Si O O Si O O O Si Si Si Si O O O O Si O O O Si O O O O O O O O Si O O O O O O O O O Si O Si O Si O Si O O O Hf O O Hf O Hf Hf Hf O O Hf Hf O Hf O O O Hf O Hf O O O O O Hf Hf O O Hf O Hf O O O O O O Hf Hf O O Hf O O O O O Hf O Hf O O O Hf O Hf O O O Hf Hf O O Hf O O O O Sc P O O O O O Sc O O O Sc Sc O O O O P O Sc O Sc", "tags": "0111101011101010110111000111001100110100100001010011111111011110001000012122112121212112222112111121222122111121111221221211222222122112121121211111111111111111111111", "positions_angstrom": [[6.169, 8.598, 8.434], [0.896, 10.438, 11.35], [9.94, 3.145, 9.736], [9.937, 10.023, 10.792], [8.302, 4.145, 12.954], [3.147, 6.063, 6.675], [2.524, 6.579, 14.06], [7.966, 6.501, 5.932], [5.345, 8.102, 9.782], [7.453, 6.798, 11.959], [7.378, 8.365, 15.392], [3.481, 0.656, 8.095], [7.238, 3.427, 11.918], [1.668, 5.991, 7.365], [7.058, 8.114, 12.83], [1.436, 3.488, 6.066], [3.131, 1.152, 11.848], [1.576, 1.047, 12.3], [7.749, 8.847, 8.626], [2.236, 1.64, 16.649], [5.047, 1.164, 10.11], [1.753, 7.246, 11.524], [9.06, 3.06, 6.412], [9.16, 4.525, 7.056], [2.323, 1.757, 8.283], [0.222, 3.64, 11.076], [5.75, 3.25, 12.49], [2.092, 6.146, 10.369], [2.502, 4.258, 5.053], [5.231, 5.897, 5.275], [8.861, 7.875, 9.339], [9.718, 4.147, 12.219], [0.892, 1.212, 8.804], [1.892, 6.64, 8.845], [4.828, 7.047, 10.91], [1.352, 9.762, 14.623], [6.396, 6.218, 6.419], [2.62, 7.609, 12.854], [6.425, 4.864, 7.356], [9.197, 1.808, 7.445], [8.017, 5.751, 13.047], [5.918, 7.503, 7.275], [6.14, 3.351, 6.779], [2.119, 2.193, 6.73], [5.834, 2.175, 7.849], [2.923, 2.667, 9.519], [3.899, 4.96, 5.702], [3.71, 5.994, 10.439], [10.445, 3.09, 5.471], [4.702, 3.563, 6.03], [2.248, 9.044, 13.456], [0.995, 2.479, 11.868], [1.249, 4.819, 10.669], [8.107, 3.4, 14.367], [6.08, 6.164, 11.381], [3.854, 2.076, 10.738], [4.558, 3.351, 11.436], [9.159, 0.668, 9.912], [7.493, 2.953, 5.897], [5.572, 4.396, 13.594], [8.375, 7.108, 10.687], [10.128, 8.77, 9.762], [1.356, 0.792, 13.913], [9.209, 6.753, 8.263], [0.376, 6.528, 6.445], [5.028, 0.92, 8.513], [9.018, 9.688, 12.032], [9.854, 1.72, 8.928], [5.696, 10.062, 8.013], [9.309, 6.097, 6.815], [1.32, 4.409, 7.426], [5.247, 4.907, 15.062], [7.358, 10.301, 22.129], [9.84, 8.459, 17.827], [2.104, 2.566, 23.895], [5.608, 3.937, 22.42], [6.254, 4.464, 16.233], [9.414, 6.166, 15.654], [3.86, 6.521, 23.522], [1.974, 8.891, 19.731], [2.108, 3.936, 22.422], [5.664, 10.179, 18.795], [9.107, 9.188, 22.422], [7.301, 3.514, 18.159], [5.611, 5.376, 23.946], [8.946, 10.396, 18.355], [0.251, 4.779, 19.704], [7.356, 7.776, 21.938], [0.36, 6.522, 23.522], [0.355, 7.774, 21.938], [9.108, 7.817, 23.895], [5.482, 6.472, 19.823], [2.466, 10.335, 17.957], [5.61, 0.126, 23.945], [5.691, 4.956, 18.418], [10.263, 5.674, 17.878], [9.262, 6.461, 20.061], [9.097, 3.772, 20.368], [2.105, 7.816, 23.897], [0.457, 0.42, 18.248], [2.107, 9.186, 22.424], [7.36, 6.522, 23.521], [3.853, 7.774, 21.939], [5.585, 1.224, 20.163], [0.358, 1.273, 23.52], [0.358, 10.3, 22.132], [0.156, 7.877, 19.685], [0.423, 3.122, 18.539], [2.457, 1.036, 19.76], [2.024, 3.678, 20.366], [0.354, 2.524, 21.936], [9.048, 9.063, 20.254], [7.162, 0.937, 18.243], [7.411, 2.377, 19.83], [7.336, 7.492, 19.862], [9.108, 0.126, 23.946], [3.851, 2.524, 21.936], [7.729, 2.791, 16.265], [0.36, 5.052, 22.132], [2.109, 0.125, 23.946], [4.186, 3.532, 18.169], [5.605, 2.567, 23.891], [5.819, 8.957, 20.349], [3.558, 7.323, 19.469], [2.111, 5.374, 23.947], [3.858, 1.273, 23.52], [9.105, 2.567, 23.891], [3.858, 5.051, 22.132], [5.606, 7.817, 23.894], [9.108, 3.938, 22.42], [9.031, 1.236, 16.64], [7.359, 1.274, 23.518], [3.857, 10.3, 22.132], [5.695, 3.808, 20.225], [2.058, 9.573, 16.08], [5.607, 9.188, 22.421], [3.919, 2.391, 19.83], [7.354, 2.526, 21.935], [5.0, 6.512, 15.128], [8.356, 7.477, 16.839], [9.109, 5.376, 23.946], [9.082, 1.176, 19.902], [7.359, 5.053, 22.13], [9.606, 3.766, 16.376], [3.974, 2.442, 16.546], [10.264, 5.161, 16.434], [7.509, 0.563, 14.24], [4.037, 8.918, 18.276], [4.223, 7.772, 12.309], [5.867, 1.776, 15.635], [5.158, 10.14, 14.462], [8.576, 9.372, 13.848], [10.323, 9.255, 14.707], [7.323, 8.89, 18.233], [5.554, 1.751, 13.178], [2.915, 6.01, 15.894], [0.355, 2.098, 16.891], [1.641, 6.381, 19.72], [4.262, 0.926, 17.944], [3.857, 6.174, 17.824], [7.299, 6.324, 18.048], [6.038, 0.872, 14.362], [3.803, 4.244, 15.473], [5.677, 8.174, 14.238], [1.186, 4.97, 15.955], [0.595, 1.761, 20.006]]}, "structure_after_r2SCAN": {"cell_angstrom": [10.5, 10.5, 29.0], "elements": "Si O O Si Si O O O O Si O O O Si O Si O Si O O O O Si O Si Si Si Si O O Si O O O Si Si Si Si O O O O Si O O O Si O O O O O O O O Si O O O O O O O O O Si O Si O Si O Si O O O Hf O O Hf O Hf Hf Hf O O Hf Hf O Hf O O O Hf O Hf O O O O O Hf Hf O O Hf O Hf O O O O O O Hf Hf O O Hf O O O O O Hf O Hf O O O Hf O Hf O O O Hf Hf O O Hf O O O O Sc P O O O O O Sc O O O Sc Sc O O O O P O Sc O Sc", "tags": "0111101011101010110111000111001100110100100001010011111111011110001000012122112121212112222112111121222122111121111221221211222222122112121121211111111111111111111111", "positions_angstrom": [[6.169, 8.598, 8.434], [1.019, 10.48, 11.256], [9.925, 3.173, 9.694], [10.06, 10.018, 10.731], [8.307, 4.291, 12.885], [3.147, 6.063, 6.675], [2.505, 6.733, 14.045], [7.966, 6.501, 5.932], [5.316, 8.164, 9.766], [7.472, 6.938, 11.938], [7.468, 8.59, 15.319], [3.481, 0.656, 8.095], [7.245, 3.634, 11.81], [1.668, 5.991, 7.365], [7.081, 8.286, 12.759], [1.436, 3.488, 6.066], [3.158, 1.31, 11.88], [1.59, 1.124, 12.245], [7.749, 8.847, 8.626], [2.33, 1.996, 16.492], [5.04, 1.188, 10.106], [1.735, 7.33, 11.511], [9.06, 3.06, 6.412], [9.16, 4.525, 7.056], [2.323, 1.757, 8.283], [0.202, 3.702, 11.026], [5.762, 3.453, 12.383], [2.091, 6.204, 10.383], [2.502, 4.258, 5.053], [5.231, 5.897, 5.275], [8.895, 7.908, 9.31], [9.728, 4.264, 12.166], [0.892, 1.212, 8.804], [1.892, 6.64, 8.845], [4.812, 7.146, 10.923], [1.341, 9.928, 14.618], [6.396, 6.218, 6.419], [2.604, 7.747, 12.831], [6.425, 4.864, 7.356], [9.197, 1.808, 7.445], [8.036, 5.897, 13.027], [5.918, 7.503, 7.275], [6.14, 3.351, 6.779], [2.119, 2.193, 6.73], [5.834, 2.175, 7.849], [2.922, 2.694, 9.489], [3.899, 4.96, 5.702], [3.708, 6.068, 10.479], [10.445, 3.09, 5.471], [4.702, 3.563, 6.03], [2.21, 9.175, 13.447], [0.94, 2.515, 11.8], [1.262, 4.863, 10.657], [8.065, 3.524, 14.268], [6.092, 6.302, 11.381], [3.879, 2.156, 10.71], [4.588, 3.476, 11.305], [9.194, 0.668, 9.936], [7.493, 2.953, 5.897], [5.52, 4.608, 13.467], [8.422, 7.18, 10.676], [10.194, 8.797, 9.655], [1.298, 0.913, 13.846], [9.209, 6.753, 8.263], [0.376, 6.528, 6.445], [5.028, 0.92, 8.513], [9.224, 9.607, 12.002], [9.854, 1.72, 8.928], [5.696, 10.062, 8.013], [9.309, 6.097, 6.815], [1.32, 4.409, 7.426], [5.275, 5.186, 14.924], [7.45, 10.818, 21.978], [9.991, 8.924, 17.737], [2.196, 3.083, 23.744], [5.701, 4.454, 22.269], [6.304, 4.758, 16.08], [9.57, 6.555, 15.4], [3.952, 7.038, 23.372], [2.113, 9.394, 19.862], [2.2, 4.453, 22.271], [5.785, 10.642, 18.612], [9.2, 9.704, 22.271], [7.437, 4.024, 18.056], [5.703, 5.892, 23.795], [9.057, 10.868, 18.188], [0.307, 5.295, 19.499], [7.449, 8.292, 21.787], [0.452, 7.039, 23.372], [0.447, 8.291, 21.787], [9.2, 8.334, 23.744], [5.6, 6.958, 19.737], [2.556, 10.781, 17.833], [5.702, 0.643, 23.794], [5.782, 5.44, 18.301], [10.064, 6.087, 17.683], [9.388, 6.99, 19.912], [9.203, 4.27, 20.22], [2.197, 8.333, 23.746], [0.565, 0.879, 18.153], [2.199, 9.703, 22.273], [7.452, 7.039, 23.371], [3.945, 8.291, 21.788], [5.688, 1.705, 19.957], [0.45, 1.79, 23.369], [0.45, 10.817, 21.981], [0.29, 8.432, 19.61], [0.487, 3.609, 18.356], [2.552, 1.556, 19.579], [2.102, 4.203, 20.2], [0.446, 3.041, 21.785], [9.136, 9.58, 20.126], [7.257, 1.468, 17.995], [7.501, 2.869, 19.684], [7.447, 7.993, 19.722], [9.2, 0.642, 23.795], [3.944, 3.041, 21.785], [7.759, 3.095, 16.234], [0.452, 5.568, 21.982], [2.201, 0.642, 23.795], [4.338, 3.921, 18.007], [5.698, 3.084, 23.74], [5.93, 9.464, 20.193], [3.682, 7.8, 19.414], [2.203, 5.891, 23.796], [3.951, 1.79, 23.37], [9.197, 3.084, 23.74], [3.95, 5.568, 21.981], [5.698, 8.334, 23.743], [9.2, 4.455, 22.269], [9.194, 1.609, 16.472], [7.451, 1.791, 23.368], [3.95, 10.817, 21.981], [5.77, 4.306, 20.095], [2.11, 9.846, 16.05], [5.7, 9.705, 22.27], [4.011, 2.887, 19.698], [7.446, 3.043, 21.784], [5.032, 6.788, 15.01], [8.591, 7.828, 16.75], [9.201, 5.893, 23.795], [9.154, 1.676, 19.718], [7.451, 5.57, 21.979], [9.628, 4.14, 16.137], [4.093, 2.782, 16.395], [10.287, 5.52, 16.264], [7.541, 0.706, 14.053], [4.103, 9.348, 18.215], [4.199, 7.919, 12.28], [5.98, 2.028, 15.518], [5.186, 10.396, 14.43], [8.644, 9.517, 13.79], [10.325, 9.404, 14.8], [7.462, 9.372, 18.074], [5.587, 1.964, 13.086], [2.989, 6.317, 15.885], [0.466, 2.553, 16.707], [1.704, 6.898, 19.406], [4.364, 1.29, 17.74], [4.0, 6.588, 17.763], [7.371, 6.803, 17.921], [6.104, 1.099, 14.26], [3.833, 4.561, 15.384], [5.751, 8.445, 14.198], [1.264, 5.278, 16.047], [0.673, 2.274, 19.848]]}, "run_times": ["melt and quench of 2 cells with the learned potential PET-MAD, 64 runs (166 atoms): 2,189 to 5,757 s each on 4 vCPUs (AMD EPYC, Intel Xeon).", "r²SCAN relaxation, 128 runs (166 atoms): 149 to 872 s each on 16 vCPUs (AMD EPYC, Intel Xeon).", "HSE06 single point, 4 runs (166 atoms): 520 to 951 s each on 16 vCPUs (AMD EPYC, Intel Xeon)."]}